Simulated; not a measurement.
{"formula": "Fe2TiO5", "space_group": "Cmc2_1", "property": "magnetic ordering temperature, exchange couplings and magnons", "method": {"name": "r²SCAN linear response, with a classical Monte Carlo", "program": "The DFT code and UppASD 6.0.2"}, "notes": ["The spins are turned slightly, with all the electrons free to relax, and the energy is mapped on E = −Σ J e·e over pairs of unit vectors, so a positive J favours parallel spins.", "The magnons are from linear spin-wave theory without anisotropy.", "The response leaves out the U with which the crystal was relaxed.", "The Curie–Weiss temperature is much rougher than an ordering temperature, and can have the wrong sign where couplings compete.", "A coupling's neighbours are the number of such pairs that an atom of its first site has, on average.", "With the same couplings, quantum spins S would have mean-field and Curie–Weiss temperatures (S + 1)/S times as large as these classical ones.", "An element's sites are numbered as they come in the structure.", "The remaining notes are on the crystal's structure and ground state.", "In our tests on oxides, the gap in r²SCAN with a U missed measured ones by 0.5 eV on average, and was about as often too wide as too narrow.", "r²SCAN+U can choose the wrong magnetic order, or give one to a crystal that really has none."], "caution": "Some of these results are doubtful; see the notes after them.", "values": {"neel_temperature_K": null, "mean_field_temperature_K": 761, "curie_weiss_temperature_K": -832, "model_keeps_the_order": true, "magnon_bandwidth_meV": 85, "fastest_magnon_speed_km_per_s": 34, "slowest_magnon_speed_km_per_s": 5.6, "mean_spins_with_what_they_induce_μB": {"Fe1": 4.76, "Fe2": 4.79}, "chief_couplings": [{"pair": "Fe1–Fe2", "distance_Å": 3.11, "neighbours": 1, "spins": "opposed", "J_meV": -4.1}, {"pair": "Fe1–Fe2", "distance_Å": 3.11, "neighbours": 1, "spins": "parallel", "J_meV": -2.7}, {"pair": "Fe1–Fe2", "distance_Å": 3.22, "neighbours": 1, "spins": "opposed", "J_meV": -12.6}, {"pair": "Fe1–Fe2", "distance_Å": 3.69, "neighbours": 1, "spins": "opposed", "J_meV": -85.6}, {"pair": "Fe1–Fe1", "distance_Å": 3.73, "neighbours": 2, "spins": "opposed", "J_meV": -57.4}, {"pair": "Fe2–Fe2", "distance_Å": 3.73, "neighbours": 2, "spins": "opposed", "J_meV": -44.8}, {"pair": "Fe2–Fe2", "distance_Å": 6.22, "neighbours": 2, "spins": "parallel", "J_meV": -3.2}]}, "structure": {"cell": {"a": 3.734, "b": 9.806, "c": 9.997}, "sites": [["Fe", "4a", 0, 0.138, 0], ["Fe", "4a", 0, 0.189, 0.3184], ["Ti", "4a", 0, 0.133, 0.6289], ["O", "4a", 0, 0.0461, 0.1822], ["O", "4a", 0, 0.0494, 0.4525], ["O", "4a", 0, 0.2364, 0.8112], ["O", "4a", 0, 0.3037, 0.4971], ["O", "4a", 0, 0.3163, 0.1395]], "relaxed_in": "r²SCAN+U (U = 2.5 eV on Fe and 1.4 eV on Ti)", "starting_structure": "a calculated one from the Alexandria database"}, "ground_state": {"method": "r²SCAN+U", "program": "dft", "energy_above_hull_meV_per_atom": 19, "magnetic_order": "antiferromagnetic"}, "notes_on_the_results": {"notes": ["In this calculation it is an insulator.", "All of one atom's couplings add up to: Fe1 +213, Fe2 +181 meV. In such a sum each counts as positive where it favours this order. The model fades them out between 7 and 14 Å, and each sum is of the faded ones, though the chief couplings are given whole. In the model, parallel spins lie 205 meV per spin above this order, with the structure held.", "This order isn't quite stable in the model, but cooling it in UppASD finds nothing that is lower by a thousandth of its energy.", "In a classical Monte Carlo (UppASD) it orders at 152 K, against 761 K in mean field. In one direction the order has next to no stiffness, so the Monte Carlo's figure depends much on the shape of the sample that was simulated, and isn't given as a value.", "The response is on a k-mesh of 48 points, with a smearing of 0.05 eV.", "For Cr, Mn, Fe and Ni, r²SCAN's couplings are usually too strong (judging by Alaei et al., arXiv:2504.15764). Classical spins order too low, which partly hides that in the temperature.", "The remaining notes are on the crystal's structure and ground state.", "In its magnetic order, a distortion shifts atoms by up to 0.01 Å, which is averaged out in the structure that is given."]}, "run_times": {"this_property": ["r²SCAN single point (32 atoms, 40 k-points, spin-polarised, light settings): 15 s on 16 vCPUs (AMD EPYC).", "r²SCAN single point with exchange couplings (32 atoms, 48 k-points, spin-polarised): 11 min on 16 vCPUs (Intel Xeon).", "UppASD, classical Heisenberg Monte Carlo temperature scan with the model's ground state and spin waves (8 spins and 956 couplings per cell, supercells of some thousands of spins): 5.7 min on 2 vCPUs (AMD EPYC).", "Together these used 3.3 vCPU-hours."]}}